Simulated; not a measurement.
{"formula": "TiPd", "space_group": "Pmma", "property": "relaxed structure and ground state", "method": {"name": "r²SCAN+rVV10", "program": "dft", "in_general": "The crystal is relaxed with density functional theory in a plane-wave PAW code, using r²SCAN+rVV10, with spin. That is r²SCAN, a meta-GGA functional, with the nonlocal rVV10 term for dispersion forces. DFT starts from a learned potential's guess (PET-MAD or PET-OMat) where that lies near the starting structure, and from the starting structure too where the guess goes far. A few collinear magnetic orders are tried wherever a moment survives, and the relaxation keeps the starting symmetry unless such an order lowers it. All this is at 0 K, for perfectly ordered crystals, without zero-point energy, spin–orbit coupling or a Hubbard U."}, "structure": {"cell": {"a": 4.49, "b": 2.828, "c": 4.838}, "sites": [["Ti", "2e", 0.25, 0, 0.1929], ["Pd", "2f", 0.25, 0.5, 0.6822]], "relaxed_in": "r²SCAN+rVV10", "starting_structure": "a calculated one from the Materials Project", "before_relaxation": {"space_group": "Pmma", "cell": {"a": 4.57, "b": 2.775, "c": 4.876}, "sites": [["Ti", "2e", 0.25, 0, 0.2025], ["Pd", "2f", 0.25, 0.5, 0.6866]]}}, "values": {"volume_Å3_per_atom": 15.36, "density_g_per_cm3": 8.34, "formation_energy_eV_per_atom": -0.55, "cohesive_energy_eV_per_atom": 5.23, "band_gap_eV": 0.0, "magnetic_order": "antiferromagnetic", "net_spin_moment_μB_per_formula_unit": 0.0, "largest_atomic_spin_moment_μB": 0.69}, "notes_on_the_results": {"notes": ["Relaxed TiPd: space group Pmma, 4 atoms in the primitive cell, 15.36 Å³ per atom, 8.34 g/cm³", "Neighbours: Ti has 8 Pd (4 at 2.72, 2 at 2.76 and 2 at 2.85 Å) and 4 Ti (2 at 2.83 and 2 at 2.92 Å) [anticuboctahedron]. Pd has 8 Ti (4 at 2.72, 2 at 2.76 and 2 at 2.85 Å) and 4 Pd (2 at 2.83 and 2 at 2.85 Å) [anticuboctahedron].", "Formation energy: −0.550 eV per atom, from ω-Ti (space group P6/mmm, lower in r²SCAN+rVV10 than its usual form) and fcc Pd (space group Fm-3m, ferromagnetic in r²SCAN+rVV10, unlike the real metal; the moments lower it by about 10 meV per atom).", "Magnetism: undecided, since the lowest states are too close to rank with confidence. One has a net moment of 0.9 μB per formula unit, and the results here are for another, which is antiferromagnetic, with no net moment. Spins are parallel out to 2.92 Å, and opposed in all of the Ti–Ti pairs at 3.72 Å and in none at 4.06 Å. The spins form (001) layers 1.9 to 3.0 Å apart, two up and two down. The moments within atomic spheres, whose radii are about 0.4 of each atom's shortest bond and so grow with it, are Ti ±0.69 μB.", "This is the lowest state found from 14 collinear starts. On the structure relaxed from parallel spins, rougher runs with fewer k-points give the states these energies in meV per Ti, by the share of Ti–Ti pairs that are opposed: this order (none at 2.83 Å, none at 2.92 Å, all at 3.72 Å and all at 4.84 Å), −2.5; parallel, 0; half at 2.83 Å, none at 2.92 Å, none at 3.72 Å and none at 4.84 Å, +2.9; none at 2.83 Å, half at 2.92 Å, half at 3.72 Å and all at 4.84 Å (0.5 μB on Ti), +25; all at 2.83 Å, none at 2.92 Å, all at 3.72 Å and all at 4.84 Å (0.5 μB on Ti), +35. With each relaxed and with the full k-points, this state lies 1.5 meV per Ti below parallel spins. The list leaves out further states, from +28 up.", "Band gap (r²SCAN+rVV10): none, so it is a metal. The density of states at the Fermi level, averaged over about 0.1 eV, is 0.91 per eV per atom."]}, "run_times": {"this_calculation": ["r²SCAN+rVV10 single point, 11 runs: from 5 s (4 atoms, 144 k-points, spin-polarised) to 31 s (8 atoms, 264 k-points, spin-polarised, light settings) on 4 vCPUs, summing to 2.7 min.", "r²SCAN+rVV10 single point, 6 runs (spin-polarised): from 7 s (8 atoms, 264 k-points, light settings) to 90 s (16 atoms, 880 k-points) on 16 vCPUs, summing to 2.5 min.", "r²SCAN+rVV10 relaxation, 10 runs: from 10 s (4 atoms, 3,520 k-points, 5 steps) to 53 s (4 atoms, 3,520 k-points, spin-polarised, 5 steps) on 16 vCPUs, summing to 4.4 min.", "r²SCAN+rVV10 relaxation (4 atoms, 600 k-points, 7 steps): 20 s on 4 vCPUs (Intel Xeon).", "r²SCAN+rVV10 single point, 2 runs (8 atoms, spin-polarised, light settings): 34 s (280 k-points) and 38 s (256 k-points) on 4 vCPUs (AMD EPYC).", "r²SCAN+rVV10 single point, 2 runs (8 atoms, 256 k-points, spin-polarised, light settings): 18 to 29 s each on 16 vCPUs (AMD EPYC).", "r²SCAN+rVV10 single point with band energies (8 atoms, 1,760 k-points, bands at 318 k-points, spin-polarised): 16 s on 16 vCPUs (AMD EPYC).", "Together these used 2.4 vCPU-hours."]}}